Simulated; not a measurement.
{"film": "amorphous In–Ga oxide (In:Ga = 2:1)", "defect": "one added H", "series": "Added H atoms in amorphous In–Ga oxide (In:Ga = 2:1), from site to site", "method": "Plane-wave PAW DFT in our DFT code, at the one k-point (¼, ¼, ¼) and at the film's own fixed lattice. r²SCAN found the structures, with the middle of a smooth cutoff at 330 eV in the searches and then at 540 eV. HSE06, DD-PBE0 and HISS are single points at those structures, at 510 eV. DD-PBE0 has 1/ε∞ = 0.259 of exact exchange, by the film's calculated ε∞, and HISS is a double range-separated hybrid. An even number of electrons was relaxed without spin, and then tested for a lower magnetic state in r²SCAN, but in the hybrids only at saddles with a narrow gap. \"HSE06, relaxed\" is no single point, but has each structure converged again in HSE06. At each charge DFT relaxed starting structures about the site, and for a full shell that stayed there a learned potential proposed more. The lowest form at the site was taken, which needn't be the lowest in the cell. Where hops were searched, it then settled, step by step, into any lower minimum that it reaches with its electrons kept, either over less than 0.2 eV or, if that minimum is no hop away, by a way no higher than its lowest hop. Values are for the settled form unless they say otherwise. H was searched throughout one sphere, of radius 3.5 Å about an O, so its forms lie at different places. At +1 it's a hydroxyl. At −1 it was searched as H⁻ on metal, and separately as a hydroxyl beside two electrons that metals trap within 4.2 Å of the H, and a level takes the lower of those in each method unless it says otherwise. That second search mostly began by drawing two metals together as the O between them made way. It had no learned potential, hops or settling, so how fast its form arises is unknown, and charge 0 wasn't started from it. A formation energy has the Fermi level at the conduction edge, counts O from ½O₂ and H from ½H₂ at rest, and has Kumagai and Oba's correction for a charge's images. A level (q/q′) is the Fermi level at which those charges tie. Levels are counted from the same method's conduction edge in the perfect cell, with its atoms at rest, so a negative one is in the gap and a positive one in the band. That edge is at Γ, from a 2×2×2 mesh. Electrons that spread over more than a quarter of the atoms are the band's, and give no value. Atoms' shares and charges, lengths and harmonic wavenumbers are r²SCAN's. A free energy adds the ideal gas and three modes for each atom that comes or goes, and no other change in the film's vibrations or edges. To see whether the glass itself had relaxed, each full shell's form was undone, with any missing O put back in the best of up to 25 holes. A form one hop away wasn't, and may include such a gain. It's the end of one of the lowest few hops, and others may end lower. In, Ga and Zn count as bonded to O within 2.65, 2.35 and 2.5 Å, and to H within 2.45, 2.2 and 2.25. A bond to O is broken or made if it passes that by 0.15 Å on both sides. Coordinates are in Å from the O, the vacant site, the H or the middle of two H.", "film's_making": "The film is modelled by 8 cubic, periodic and stoichiometric cells of 180 atoms, with no surface and no hydrogen of their own. A learned potential cooled each from a melt, at 10 K/ps from 1,900 to 700 K, at no pressure. r²SCAN relaxed the cells to zero pressure, though a cube keeps a shear stress of about 1 GPa, and aged them: it put a vacancy (neutral, and +2) or a proton at each O, or a hydride beside each metal atom, relaxed, undid that and relaxed again, and kept any form that was over 0.04 eV lower with no O–O or metal–metal bond. A wider search can still find lower ones. A sputtered or ALD film isn't made so, and its structure may differ.", "known_errors": "At 34 sites r²SCAN's search was repeated with twice the effort and another seed. Of their 60 forms, 49 kept their energy within 0.05 eV. Seven came out lower, by up to 0.4 eV (about 30% of r²SCAN's gap), and four higher, by up to 0.75. Forms in five compositions were relaxed again in cells eight times as large, in r²SCAN at the lower cutoff and with no new search. Some bare vacancies then gave their electrons to the band, and fell by 0.4 to 1.5 eV (30% of r²SCAN's gap or more), so the small cell can hold forms that a film wouldn't. They were all three neutral ones whose filled level lay within 0.3 eV of the conduction edge, three of 13 from there to 0.7, and seven of nine at +1 within 0.6, but none of 13 deeper forms. With electrons kept at the defect, 39 levels moved by 0.05 eV (root mean square; 4% of that gap), and 81 formation energies by 0.06, but 20 others, in which more than five atoms move over 0.5 Å, by 0.18 (15%). At the same structures, 16 r²SCAN levels differed in VASP by 0.04 eV, and 40 formation energies by 0.07 (root mean squares; 3 and 5% of the gap). From each method's conduction edge, 29 levels lay on average 0.57 eV higher in r²SCAN than in the RPA with G₀W₀'s edge, and 0.40 higher in HSE06 (19 and 14% of G₀W₀'s gap). DD-PBE0's and HISS's differed from the RPA's by 2 and 5% of it (root mean squares), though their gaps are 17% wider. Those tests were made before the hydroxyl was searched at −1. With about twice the starts its energy stayed within 0.05 eV at 17 of 24 sites, fell at six, by up to 0.3 eV (about 25% of r²SCAN's gap), and rose at one, by 0.4. A site then also starts from the whole cell's other minima, which lowered about one in eight, by a median of 0.3 eV and up to 1.2. Others may be missed by as much. In cells eight times as large, 20 forms with two electrons trapped beside one H were relaxed again too. Five of the nine whose filled level lay over r²SCAN's conduction edge or within 0.3 eV of it gave them to the band, but none of 11 deeper ones. With their electrons kept, their levels moved by 0.05 eV (root mean square; 3% of r²SCAN's gap). With the hydroxyl, 13 r²SCAN levels differed in VASP by 0.02 eV (2% of the gap), and 11 lay on average 0.57 eV over the RPA's, HSE06's 0.36 over, DD-PBE0's 0.04 under and HISS's 0.06 over (19, 12, 1 and 2% of G₀W₀'s gap). The correction for images puts its whole charge at the H, which by a model of two point charges lowers its level by about 0.02 eV.", "lab_check": "We found no measured thermodynamic level or formation energy of this defect in an amorphous film, so those and their trends with composition are unchecked. r²SCAN and HSE06 make H a shallow donor in crystalline ZnO, In₂O₃ and β-Ga₂O₃, as H or muonium is observed to be, while DD-PBE0 and HISS put its (+1/−1) level 0.3 eV under β-Ga₂O₃'s conduction edge. In dense amorphous InGaZnO₄ each method makes the lowest H⁺ stabler than the lowest H⁻ up to the conduction edge, in all eight cells, and in HSE06 no neutral atom was stable at any of 58 sites, as measured carriers and muons imply. A hydroxyl beside two trapped electrons, which was searched after that check, is stabler than the cell's lowest H⁺ at the edge in one of them in DD-PBE0 and HISS, and in none in r²SCAN or HSE06. With no bar set, H⁻'s filled level there (at the 50 or so sites where it stood out from the valence band) was on average 27% shallower in HSE06 than a measured state that grows with H but may be OH's, and 3 to 6% deeper in HISS and DD-PBE0. Five of hydrogen's harmonic wavenumbers in crystalline ZnO and In₂O₃ were 5.3% from measured ones in r²SCAN (root mean square, with the stretches' anharmonicity taken out), which just misses our bar of 5%. HSE06's gap of amorphous InGaZnO₄ is 21% under measured ones, and DD-PBE0's and HISS's are 8 to 9% over.", "cell": {"atoms": "In48 Ga24 O108", "side_Å": 13.19, "film's_density_g/cm³": 6.44}, "site": "cell 3, site 110, an O that was chosen at random, apart from its cell's others", "cell's_gap_eV": {"r²SCAN": 1.37, "HSE06": 2.39, "DD-PBE0": 3.17, "HISS": 3.37, "HSE06, relaxed": 2.44}, "calculated_static_permittivity_in_the_correction": 14.8, "charges": [{"charge": "+1", "starting_structures": "56, of which 14 went to another place or bonding", "hydrogen_is": "a hydroxyl", "hydrogen": [{"nearest_O_Å": 0.985, "next_O_Å": 1.84, "between_those_O_Å": 2.83, "nearest_O's_metals": "In at 2.13 Å (6 O), In at 2.16 Å (6 O)", "Bader_charge_e": 0.59}], "from_the_chosen_site_Å": 2.99, "film's_change": {"furthest_move": "Ga by 0.89 Å", "move_over_0.5_Å": "1 Ga", "bonds_broken": "1 Ga–O", "bonds_made": "1 Ga–O"}, "atoms_within_3.5_Å_xyz": "H 0.00 0.00 0.00; O -0.49 -0.38 -0.76; O 1.06 0.68 1.35; In 1.19 -1.47 -1.59; O -1.33 -0.79 2.07; O 1.69 -1.92 0.55; In -0.84 1.30 2.14; In -1.14 1.01 -2.25; In 1.83 2.02 -0.12; O 2.14 0.45 -1.75; O 0.25 2.48 -1.62; Ga -2.65 -1.44 0.99; O -0.15 3.01 1.03; In 0.25 -2.17 2.47; In 2.87 -0.33 1.82; O -2.38 2.22 -1.16", "H's_wavenumbers_cm⁻¹": [3322, 1080, 886], "formation_energy_eV": {"r²SCAN": -1.25, "HSE06": -1.14, "DD-PBE0": -0.82, "HISS": -0.86, "HSE06, relaxed": -1.09}, "of_which_the_images'_correction_in_r²SCAN_eV": 0.08}, {"charge": "0", "searched_without": "any start from the hydroxyl beside trapped electrons, which with one electron may be a form too, and the lowest", "starting_structures": "2, of which 2 gave electrons to the conduction band", "no_form": "r²SCAN found none here, and the hybrids weren't tried."}, {"charge": "−1", "searched_as": "H⁻ on metal", "starting_structures": "45, of which 13 went to another place or bonding and 11 gave electrons to the conduction band", "hydrogen_is": "H on metal", "hydrogen": [{"nearest_O_Å": 2.392, "its_metals": "In at 1.79 Å (5 O), In at 1.80 Å (5 O)", "Bader_charge_e": -0.42}], "from_the_chosen_site_Å": 3.25, "film's_change": {"furthest_move": "O by 1.09 Å", "move_over_0.5_Å": "2 O", "bonds_broken": "1 In–O and 1 Ga–O", "bonds_made": "2 In–O and 1 Ga–O"}, "atoms_within_3.5_Å_xyz": "H 0.00 0.00 0.00; In 1.54 -0.74 0.52; In -0.86 1.57 0.12; O 0.34 -2.37 -0.08; O -2.37 0.40 -0.79; O -0.83 1.07 2.20; O 0.32 1.69 -2.05; O 1.70 -0.61 -2.02; O 2.47 1.20 0.38; O -1.87 -1.65 1.63; Ga -2.81 -1.09 0.15; Ga 0.09 0.10 -3.11; O 0.51 3.13 0.49; In 2.45 1.51 -1.69; Ga -1.97 -0.27 2.82; O 1.92 -1.21 2.65", "H's_wavenumbers_cm⁻¹": [1946, 914, 556], "highest_filled_Kohn–Sham_level_with_over_8%_on_H,_where_near_or_over_the_valence_edge_eV": {"r²SCAN": -0.99, "HSE06": -1.83, "DD-PBE0": -2.6, "HISS": -2.67, "HSE06, relaxed": -1.93}, "formation_energy_eV": {"r²SCAN": 1.62, "HSE06": 1.41, "DD-PBE0": 1.06, "HISS": 0.86, "HSE06, relaxed": 1.37}, "of_which_the_images'_correction_in_r²SCAN_eV": 0.08, "to_add_for_a_free_energy_eV": {"for its H, against 0.05 bar of H₂": {"100 °C": 0.33}}}, {"charge": "−1", "searched_as": "a hydroxyl beside two trapped electrons", "starting_structures": "98, of which 69 gave electrons to the conduction band, 9 went to another place or bonding and 2 trapped their charge elsewhere in the film. The structure given was relaxed from a minimum of another search in this cell", "hydrogen_is": "a hydroxyl", "hydrogen": [{"nearest_O_Å": 0.973, "next_O_Å": 1.8, "between_those_O_Å": 2.73, "nearest_O's_metals": "In at 2.20 Å (5 O), In at 2.20 Å (6 O)", "Bader_charge_e": 0.58}], "trapped_electrons": {"of_the_highest_filled_level": "Ga with 4 O has 19% (and gains 0.58 e), In with 5 O has 16% (and gains 0.48 e)", "closest_of_those_metals": "Ga–In at 2.81 Å, against 3.65 in the perfect film"}, "from_the_chosen_site_Å": 3.37, "film's_change": {"furthest_move": "O by 2.60 Å", "move_over_0.5_Å": "7 O, 1 Ga and 1 In", "bonds_broken": "6 In–O and 4 Ga–O", "bonds_made": "9 In–O and 2 Ga–O"}, "atoms_within_3.5_Å_xyz": "H 0.00 0.00 0.00; O 0.17 0.96 0.03; O -0.90 -1.54 -0.27; Ga -1.68 -1.08 1.32; O -0.36 -0.43 2.43; In 0.13 1.71 -2.03; In 0.16 1.64 2.12; In 2.18 -1.11 -1.39; Ga -1.80 -1.18 -1.84; O 2.35 0.95 -1.61; O -1.12 0.18 -2.83; O -2.95 0.14 0.82; O 2.57 -1.51 0.75; O 0.87 -2.55 -1.96; O 2.33 1.38 2.03; O -1.56 2.79 -1.21", "H's_wavenumbers_cm⁻¹": [3524, 1077, 640], "trapped_electrons'_Kohn–Sham_level_eV": {"r²SCAN": -0.3, "HSE06": -0.81, "DD-PBE0": -1.52, "HISS": -1.32, "HSE06, relaxed": -0.93}, "formation_energy_eV": {"r²SCAN": 1.67, "HSE06": 1.62, "DD-PBE0": 1.29, "HISS": 1.55, "HSE06, relaxed": 1.59}, "of_which_the_images'_correction_in_r²SCAN_eV": 0.02, "relaxed_at_+1,_in_r²SCAN_at_the_lower_cutoff": {"over_the_form_given_at_+1_eV": 0.75, "film's_furthest_atom_from_its_first_place_Å": 2.31}}], "level_(+1/−1)_from_the_conduction_edge_eV": {"r²SCAN": 1.44, "HSE06": 1.28, "DD-PBE0": 0.94, "HISS": 0.86, "HSE06, relaxed": 1.23}, "that_level_with_each_form_at_−1_eV": {"searched as H⁻ on metal": {"r²SCAN": 1.44, "HSE06": 1.28, "DD-PBE0": 0.94, "HISS": 0.86, "HSE06, relaxed": 1.23}, "searched as a hydroxyl beside two trapped electrons": {"r²SCAN": 1.46, "HSE06": 1.38, "DD-PBE0": 1.06, "HISS": 1.2, "HSE06, relaxed": 1.34}}, "stable_charge_at_the_conduction_edge,_before_any_hop": {"r²SCAN": "+1", "HSE06": "+1", "DD-PBE0": "+1", "HISS": "+1", "HSE06, relaxed": "+1"}, "those_methods_agree_on_it": true, "notes": ["In the second form at −1, in r²SCAN, the highest filled level lies over the conduction edge or within 0.3 eV of it, so in a larger cell the band may take its electrons.", "In the second form at −1, the film doesn't go back once the defect is undone, but in r²SCAN stays 0.79 eV over where it began."], "note_on_the_runs": "A run of rough relaxations has up to four, with the time of all and the steps of the longest.", "run_times": ["rough r²SCAN relaxations of a search, in our DFT code, 59 runs (180 to 181 atoms): 139 to 2,090 s each on 4 vCPUs (AMD EPYC, Intel Xeon).", "relaxations with a learned potential, and not DFT, 2 runs (181 atoms): 7 to 8 s each on one shared H100.", "r²SCAN relaxation and single point, in our DFT code, 6 runs (180 to 181 atoms): 187 to 335 s each on 8 vCPUs (AMD EPYC, Intel Xeon).", "single points in HSE06, DD-PBE0, HISS, with the search for lower states, in our DFT code, 3 runs (181 atoms): 45 to 52 s each on one H100.", "HSE06 relaxation and single point, in our DFT code, 3 runs (181 atoms): 24 to 26 s each on one H100.", "r²SCAN force constants by finite differences, in our DFT code, 3 runs (181 atoms): 316 to 1,007 s each on 8 vCPUs (AMD EPYC, Intel Xeon).", "the molecule H₂ in each method, in our DFT code (2 atoms): 61 s on one H200.", "rough r²SCAN relaxations of a search, in our DFT code (180 atoms): 47 s on 8 vCPUs (AMD EPYC).", "single points in HSE06, DD-PBE0, HISS, with the search for lower states, in our DFT code (180 atoms): 2,782 s on 16 vCPUs (Intel Xeon).", "HSE06 relaxation and single point, in our DFT code (180 atoms): 962 s on 16 vCPUs (Intel Xeon).", "single points in r²SCAN, HSE06, DD-PBE0, HISS, with the search for lower states, in our DFT code (180 atoms): 8,134 s on 32 vCPUs (Intel Xeon).", "single points in HSE06, with the search for lower states, in our DFT code (180 atoms): 44 s on one H100."]}